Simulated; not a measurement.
{"formula": "Tl5Sn3Cl12", "space_group": "P-62m", "property": "relaxed structure and formation energy", "method": {"name": "r²SCAN+rVV10", "program": "our DFT code"}, "notes": ["A learned potential took the relaxation's first steps, and DFT finished it. No distortion of lower symmetry was looked for, except any that an order of spins or orbitals brings, so the crystal may be unstable against one.", "The values with spin–orbit coupling rest on a further run, with no atom moved. All the others leave it out. In our tests on six compounds, our DFT code and VASP differed by 0.01 eV per atom on average in the coupling's effect on the formation energy.", "The hull is built from a list of measured and predicted phases of these elements, in the same method. Most of those were relaxed by a learned potential and then loosely by DFT, which in a few left the potential's cell as it was.", "Without spin–orbit coupling, which lowers free atoms of Tl, Pb, Bi and Po, the cohesive energy is too high.", "The states at the Fermi level are averaged over about 0.1 eV.", "A label such as Tl1 counts that element's sites, in the structure's order.", "The formation energy is relative to hcp Tl, grey Sn and Cl₂ molecules.", "Our list of phases has no other structure of this formula, so none was compared."], "caution": "Some of these results are doubtful; see the notes after them.", "values": {"formation_energy_eV_per_atom": -1.174, "energy_above_hull_meV_per_atom": 76, "cohesive_energy_eV_per_atom": 3.07, "band_gap_eV": 0.0, "states_at_fermi_level_per_eV_per_atom": 0.38, "unenhanced_sommerfeld_coefficient_mJ_per_K2_per_mol_of_atoms": 0.89, "density_g_per_cm3": 4.95, "volume_Å3_per_atom": 30.24, "magnetic_order": "none", "formation_energy_with_spin_orbit_eV_per_atom": -1.123, "band_gap_with_spin_orbit_eV": 0.0, "states_at_fermi_level_with_spin_orbit_per_eV_per_atom": 0.38, "dimensions_of_bonding": 3, "is_polar": false, "nearest_neighbours_Å": {"Sn–Cl": 2.74, "Tl–Cl": 3.1}, "neighbours": {"Tl1": "9 Cl (6 at 3.22 and 3 at 3.72 Å)", "Tl2": "7 Cl (1 at 3.10, 4 at 3.20 and 2 at 3.24 Å)", "Sn": "6 Cl (2 at 2.74, 2 at 2.77 and 2 at 2.81 Å) [SnCl₆ octahedron, angles 80 to 100°]", "Cl1": "2 Sn at 2.77 Å (100° apart) and 3 Tl (1 at 3.10 and 2 at 3.72 Å)", "Cl2": "2 Sn at 2.81 Å (99° apart) and 2 Tl at 3.24 Å", "Cl3": "1 Sn at 2.74 Å and 4 Tl (2 at 3.20 and 2 at 3.22 Å)"}, "lowest_mixture_of_other_formulas": [{"formula": "Tl3SnCl5", "space_group": "P4_1", "share_of_atoms": 0.495, "formation_energy_eV_per_atom": -1.229, "structure_is_by_analogy": true}, {"formula": "TlSn2Cl5", "space_group": "I4/mcm", "share_of_atoms": 0.28, "formation_energy_eV_per_atom": -1.239, "structure_is_by_analogy": true}, {"formula": "Tl2SnCl6", "space_group": "Fm-3m", "share_of_atoms": 0.225, "formation_energy_eV_per_atom": -1.31, "structure_is_from": "the Materials Project"}], "energy_above_that_mixture_meV_per_atom": 76}, "structure": {"cell": {"a": 12.803, "c": 4.261}, "sites": [["Tl", "2c", "1/3", "2/3", 0], ["Tl", "3f", 0.2874, 0, 0], ["Sn", "3g", 0.6685, 0, 0.5], ["Cl", "3f", 0.5298, 0, 0], ["Cl", "3f", 0.8111, 0, 0], ["Cl", "6k", 0.2028, 0.4503, 0.5]], "relaxed_in": "r²SCAN+rVV10", "before_relaxation": {"source": "a calculated one from the Alexandria database", "space_group": "P-62m", "cell": {"a": 13.179, "c": 4.341}, "sites": [["Tl", "2c", "1/3", "2/3", 0], ["Tl", "3f", 0.2907, 0, 0], ["Sn", "3g", 0.6685, 0, 0.5], ["Cl", "3f", 0.532, 0, 0], ["Cl", "3f", 0.8068, 0, 0], ["Cl", "6k", 0.2049, 0.4479, 0.5]]}}, "notes_on_the_results": {"notes": ["Through its 9 Cl, Tl1 shares faces with 5 Tl, edges with 6 Sn, and corners with 9 Tl. Through its 7 Cl, Tl2 shares faces with 2 Tl, edges with 2 Tl and 4 Sn, and corners with 6 Tl and 2 Sn. Through its 6 Cl, Sn shares edges with 8 Tl and 2 Sn, and corners with 2 Tl.", "No moments survive from a start with parallel spins.", "In our runs, under 1% of the halogen-rich crystals that began from a measured structure were metals without moments. So the real crystal may distort, split its valences or take moments, and have a gap, though HSE06 seldom opened one in such a metal's own structure."], "on_the_method": {"known_error": "On compounds with a large volume per atom in our tests, it missed measured formation enthalpies by 0.06 eV per atom and volumes by 1.7% on average. Its competing phases and elements may have used any of our builds. Put on one zero, their energies agreed within 0.13 meV per atom in nine of ten, but about one magnetic run in fifty ended in another state."}}, "run_times": {"relaxation_and_ground_state": ["The learned potential PET-MAD, first guess at the structure, which DFT may not use (20 atoms): 10 s on 4 vCPUs (Intel Xeon).", "Our DFT code, r²SCAN+rVV10 single point, 2 runs (20 atoms): 23 s (63 k-points, light settings) and 37 s (24 k-points, spin-polarised) on 4 vCPUs (Intel Xeon).", "Our DFT code, r²SCAN+rVV10 single point (20 atoms, 63 k-points, spin-polarised, light settings): 17 s on 16 vCPUs (Intel Xeon).", "Our DFT code, r²SCAN+rVV10 relaxation, 2 runs (20 atoms): 31 s (192 k-points, 2 steps) and 43 s (81 k-points, 7 steps) on 16 vCPUs (Intel Xeon).", "Our DFT code, r²SCAN+rVV10 single point with band energies (20 atoms, 81 k-points, bands at 65 k-points): 30 s on 16 vCPUs (Intel Xeon).", "Our DFT code, r²SCAN+rVV10 single point with density of states (20 atoms, 63 k-points, 504-point k-mesh for the density of states): 24 s on 16 vCPUs (Intel Xeon).", "Our DFT code, r²SCAN+rVV10+SOC single point with density of states (20 atoms, 63 k-points, 504-point k-mesh for the density of states): 1.8 min on 16 vCPUs (Intel Xeon).", "Together these used 72 vCPU-minutes."]}}